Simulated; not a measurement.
{"series": "C adatoms on faces of Ir", "what_changes": "the face", "about": "These values are gathered from the members' own records, and the series may have further members that aren't given here. A pair of members is compared in the methods that have both. The methods disagree on it if two put it in opposite orders, each by more than any stated margin, and it's otherwise too close to tell if one is within that margin. Signs are counted likewise. A percentage is null where the mean size is within the margin. Agreement between methods doesn't show that they're right.", "quantities": [{"quantity": "barrier for hopping, in the easiest direction, in eV", "methods_and_checks": ["Plane-wave PAW in the DFT code. Sites and paths were searched on a learned potential that was corrected to each member's first method, and were converged in every semilocal one, while any hybrid's values are single points. A barrier for hopping is the highest saddle on the lowest route that was found from the adatom's lowest site to a copy of it, less that site's energy. On flat faces, mostly of metals, r²SCAN+rVV10's barriers have a median error of 26% against 87 measurements, which misses our mark of 20%."], "members": [{"member": "Ir(100)", "r²SCAN+rVV10": 1.051, "PBEsol": 1.174, "RPBE": 0.936}, {"member": "Ir(110)", "note": "Its own record lists a doubt.", "PBEsol": 0.886, "r²SCAN+rVV10": 0.894, "RPBE": 0.899}, {"member": "Ir(111)", "r²SCAN+rVV10": 0.751, "PBEsol": 0.793, "RPBE": 0.714}], "agreement": {"margin": 0.02, "all methods": {"on_each_member's_sign": {"agree": 3, "disagree": 0}, "on_each_pair's_order": {"agree": 3, "disagree": 0}}, "PBEsol against r²SCAN+rVV10": {"on_each_member's_sign": {"agree": 3, "disagree": 0}, "on_each_pair's_order": {"agree": 3, "disagree": 0}, "mean_difference": 0.0523, "mean_absolute_difference_as_percent_of_the_mean_size": 6.4, "mean_absolute_difference_in_changes_between_members_as_percent_of_their_mean_size": 43.7}, "RPBE against r²SCAN+rVV10": {"on_each_member's_sign": {"agree": 3, "disagree": 0}, "on_each_pair's_order": {"agree": 3, "disagree": 0}, "mean_difference": -0.049, "mean_absolute_difference_as_percent_of_the_mean_size": 5.8, "mean_absolute_difference_in_changes_between_members_as_percent_of_their_mean_size": 40.0}}}, {"quantity": "adsorption energy, in eV", "methods_and_checks": ["Plane-wave PAW in the DFT code. Sites and paths were searched on a learned potential that was corrected to each member's first method, and were converged in every semilocal one, while any hybrid's values are single points. An adsorption energy is from the clean slab and the free atom, and is negative where the atom binds. Against 26 measured adsorption energies of metal atoms, nearly all on metals, r²SCAN+rVV10's median error is 26% (0.53 eV; always guessing the measured median gives 15%), and it binds too strongly in 21. That misses our mark of 10%."], "members": [{"member": "Ir(100)", "r²SCAN+rVV10": -7.951, "PBEsol": -8.58, "RPBE": -7.454}, {"member": "Ir(110)", "note": "Its own record lists a doubt.", "PBEsol": -8.052, "r²SCAN+rVV10": -7.379, "RPBE": -6.995}, {"member": "Ir(111)", "r²SCAN+rVV10": -7.202, "PBEsol": -7.794, "RPBE": -6.851}], "agreement": {"margin": 0.02, "all methods": {"on_each_member's_sign": {"agree": 3, "disagree": 0}, "on_each_pair's_order": {"agree": 3, "disagree": 0}}, "PBEsol against r²SCAN+rVV10": {"on_each_member's_sign": {"agree": 3, "disagree": 0}, "on_each_pair's_order": {"agree": 3, "disagree": 0}, "mean_difference": -0.631, "mean_absolute_difference_as_percent_of_the_mean_size": 8.4, "mean_absolute_difference_in_changes_between_members_as_percent_of_their_mean_size": 10.8}, "RPBE against r²SCAN+rVV10": {"on_each_member's_sign": {"agree": 3, "disagree": 0}, "on_each_pair's_order": {"agree": 3, "disagree": 0}, "mean_difference": 0.411, "mean_absolute_difference_as_percent_of_the_mean_size": 5.5, "mean_absolute_difference_in_changes_between_members_as_percent_of_their_mean_size": 19.5}}}]}